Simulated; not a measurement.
{"formula": "Ag4(SeO4)I2", "space_group": "Pna2_1", "property": "effective masses", "method": {"name": "r²SCAN without spin–orbit coupling or phonons, as the bare bands' conductivity masses, averaged over each edge's carriers at 300 K", "program": "The DFT code and BoltzTraP2 26.3.1", "known_error": "In our tests against HSE06 with spin–orbit coupling, r²SCAN's mean masses were 8% off for the electrons of 12 semiconductors and 13% off for the holes of nine, which were mostly too light."}, "notes": ["A carrier's mass is the harmonic mean over directions.", "The distance to the next band is the least at one k-point, among the states within 0.1 eV of the edge.", "Spin–orbit coupling on its heavy atoms can change the masses markedly.", "Coordinates of k are in the reciprocal axes of the conventional cell.", "The remaining notes are on the crystal's structure and ground state.", "r²SCAN puts Cu's and Ag's filled d levels too high, so such a compound's gap is typically 0.8 to 1.5 eV too narrow, and can close."], "caution": "Some of these results are doubtful; see the notes after them.", "structure": {"cell": {"a": 9.398, "b": 13.025, "c": 7.193}, "sites": [["Ag", "4a", 0.0277, 0.0227, 0], ["Ag", "4a", 0.034, 0.7609, 0.1854], ["Ag", "4a", 0.1193, 0.4114, 0.2564], ["Ag", "4a", 0.231, 0.1938, 0.1043], ["Se", "4a", 0.1856, 0.4307, 0.7583], ["I", "4a", 0.0474, 0.8139, 0.7714], ["I", "4a", 0.2402, 0.111, 0.7348], ["O", "4a", 0.1254, 0.3663, 0.9396], ["O", "4a", 0.1268, 0.3697, 0.5716], ["O", "4a", 0.1362, 0.5518, 0.7598], ["O", "4a", 0.1351, 0.9268, 0.2553]], "relaxed_in": "r²SCAN", "starting_structure": "a measured one from the Crystallography Open Database"}, "values": {"electron_mass_mₑ": 0.25, "electron_masses_by_direction_mₑ": {"along a": 0.24, "along b": 0.25, "along c": 0.27}, "electron_density_of_states_mass_mₑ": 0.24, "effective_density_of_conduction_states_at_300_K_per_cm3": 3e+18, "conduction_bottom_at": "Γ", "distance_to_the_next_conduction_band_eV": 1.45, "hole_mass_mₑ": 1.9, "hole_masses_by_direction_mₑ": {"along b": 1.6, "along c": 1.6, "along a": 3.0}, "hole_density_of_states_mass_mₑ": 4.2, "effective_density_of_valence_states_at_300_K_per_cm3": 2.1e+20, "valence_top_at": "zone-boundary point k = (0.5, 0.5, 0.5)", "distance_to_the_next_valence_band_eV": 0.0}, "ground_state": {"method": "r²SCAN", "program": "dft", "energy_above_hull_meV_per_atom": 6, "magnetic_order": "none"}, "notes_on_the_results": {"notes": ["Two bands meet at the valence top, to within 5 meV.", "HSE06 puts the valence top at Γ, so the holes' masses may differ from these."]}, "run_times": {"this_property": ["r²SCAN single point with band energies, 6 runs (44 atoms, 12 k-points): from 64 s (bands at 63 k-points) to 11 min (bands at 320 k-points) on 16 vCPUs, summing to 33 min.", "r²SCAN single point with band energies (44 atoms, 12 k-points, bands at 1 k-point): 73 s on 4 vCPUs (Intel Xeon).", "BoltzTraP2, band interpolation and Boltzmann transport (44 atoms, 9 bands, 428 irreducible k-points): 7 s on 4 vCPUs (AMD EPYC).", "Together these used 9.0 vCPU-hours."]}}